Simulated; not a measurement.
{"formula": "Sc3NiCu2", "space_group": "Cmmm", "property": "optical response and colour of a metal", "method": {"name": "r²SCAN", "program": "dft", "known_error": "In our tests on 21 metals, its reflectance near 633 nm missed the measured one by 4 percentage points in the median, but by 19 to 28 in copper, TiN and AuAl₂, and in an earlier test by 38 in VN."}, "notes": ["The spectrum is that of independent particles, without local fields or spin–orbit coupling. The free electrons' damping isn't calculated, but taken as 0.1 eV. The transitions between bands are smeared by 0.1 eV, and their lifetimes, which would smooth peaks and dips, are left out.", "A reflectance is a flat surface's at normal incidence, and the colour is that of its mirror reflection in daylight. They and ε are means over polarisations. The film is free-standing and has that mean ε, and the sunlight is AM1.5G. The sphere is far smaller than the wavelength, and a value for a range is a mean over photon energy. The dip is the lowest clear local minimum from 390 to 750 nm, and its place is only rough.", "r²SCAN puts the filled d bands of Cu too high, so any transitions from them begin too low, in a true metal by some tenths of an eV.", "The lowest plasmon is taken as the first energy at which ε₁ rises through zero with an ε₂ under 2, or under 5 if that zero is sharp. The strongest peak of energy loss can lie far higher. Over 8 eV ε₁ often grazes zero, so the plasmon can be many eV wide, and another zero could have counted. Its energy hasn't been tested against measurement."], "values": {"unscreened_plasma_energy_of_free_electrons_eV": 4.89, "least_unscreened_plasma_energy_over_polarisations_eV": 4.08, "polarisation_of_plasmon_and_onset": "along c", "lowest_plasmon_eV": 13.3, "interband_onset_eV": null, "reflectance_percent": {"450 nm": 33, "550 nm": 34, "633 nm": 42, "650 nm": 45}, "permittivity_at_633_nm": {"ε1": -1.8, "ε2": 6.4}, "dip_in_reflectance": {"wavelength_nm": 480, "reflectance_percent": 33}, "interband_ε2": {"0.5 eV": 90, "0.75 eV": 28, "1 eV": 13, "1.25 eV": 7.6, "1.5 eV": 6.2, "2 eV": 6.2, "3 eV": 8.4, "5 eV": 7.3}, "plasmonic_quality_−ε1/ε2_at_633_nm": 0.29, "colour_CIELAB": {"L*": 66, "a*": 5, "b*": 4, "C*": 6}, "sunlight_absorbed_by_an_opaque_piece_percent": 39, "daylight_through_a_10_nm_film_percent": 51, "width_of_hyperbolic_range_eV": 0.0, "absorption_of_a_small_sphere_in_water_um2_per_um3": {"400 to 700 nm": 25, "700 to 1350 nm": 8.7}, "mean_interband_ε2_from_800_to_2500_nm": 22}, "structure": {"cell": {"a": 4.545, "b": 13.559, "c": 3.212}, "sites": [["Sc", "2a", 0, 0, 0], ["Sc", "4i", 0, 0.3376, 0], ["Ni", "2c", 0.5, 0, 0.5], ["Cu", "4j", 0, 0.1661, 0.5]], "relaxed_in": "r²SCAN", "starting_structure": "a calculated one from the Alexandria database"}, "ground_state": {"method": "r²SCAN", "program": "dft", "energy_above_hull_meV_per_atom": 1, "magnetic_order": "none"}, "notes_on_the_results": {"notes": ["The free electrons' plasma energy is 4.89 eV (4.7 along a, 4.1 along b and 5.7 along c). The plasmon is given for light polarised along c, where the crystal conducts best. That polarisation's ε₁ first rises through zero at 2.08 eV, but with an ε₂ of 5.9 that is too damped to count as a plasmon. The lowest zero that is sharp, or has little loss, is the plasmon at 13.30 eV.", "Up to 8 eV, the mean ε₂ of the transitions between bands has a local peak of 12 at 4.1 eV. For light polarised along c, the ε₂ of the transitions between bands is already over 1 at 0.3 eV, the lowest energy that is looked at, so no onset is given. A clear window, in which it stays under 1 just above the plasmon, is looked for only where the plasmon lies under 5 eV.", "At 633 nm, depending on the polarisation, it reflects 42% along a, 45% along b and 40% along c, a contrast of 5 points.", "Between 0.5 and 5 eV, a small sphere of it in water absorbs with its most prominent peak at 1.86 eV, where its cross-section for each volume is 33 μm² per μm³ and ε is −2.8 + 5.7i for the polarisation that absorbs most. By 5 eV that cross-section has risen further, to 60. The sphere's plasmon needs ε₁ near −3.5 and a small ε₂.", "From 2.08 eV to 2.27 eV, ε₁ is negative for one polarisation and positive for another, and that is the widest of several such stretches. But to count as hyperbolic it has to be larger in size than ε₂ in both, and no such range is 0.05 eV wide. Within that stretch it comes nearest at 2.13 eV, where ε is −0.65 + 7.6i along a, −0.57 + 6.8i along b and 0.61 + 6.1i along c."]}, "run_times": {"this_property": ["r²SCAN single point with independent-particle optics (6 atoms, 660 k-points, 51 empty bands, k·p interpolation between the k-points): 18 min on 4 vCPUs (AMD EPYC)."]}}